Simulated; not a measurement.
{"formula": "C4H16Mn2N2O14P2", "space_group": "P2_1/c", "property": "magnetic ground state among collinear orders", "method": {"name": "r²SCAN+U+rVV10 (U = 1.7 eV on Mn)", "program": "dft", "known_error": "On oxides and halides with a U in our tests, it told rightly whether a magnet has a net moment or is an antiferromagnet in 158 of 184, missed measured ordered moments by 0.3 μB on average, and gave an order to 10 of 11 that really have none. Its competing phases and elements may have used any of our builds. Put on one zero, their energies agreed within 0.13 meV per atom in nine of ten, but about one magnetic run in fifty ended in another state."}, "notes": ["The moments are spins alone, and a site's is that within a sphere whose radius is about 0.4 of its atom's shortest bond.", "In our tests on oxides of divalent Mn or Ni, the gap in r²SCAN with a U was mostly too narrow, by up to 1.8 eV."], "caution": "Some of these results are doubtful; see the notes after them.", "values": {"magnetic_order": "antiferromagnetic", "kind_of_order_is_decided_in_this_method": true, "net_moment_μB_per_formula_unit": 0.0, "site_moments_μB": {"Mn": [4.22, -4.22]}, "list_of_orders": [{"order": "the ground state's order (spins opposed in none of the Mn–Mn pairs at 5.15 Å, all at 5.31 Å and all at 5.85 Å)", "energy_meV_per_magnetic_atom": -2.4}, {"order": "spins opposed in half of the Mn–Mn pairs at 5.15 Å, all at 5.31 Å and all at 5.85 Å", "energy_meV_per_magnetic_atom": -2.2}, {"order": "spins opposed in all of the Mn–Mn pairs at 5.15 Å, all at 5.31 Å and all at 5.85 Å", "energy_meV_per_magnetic_atom": -2.0}, {"order": "spins opposed in all of the Mn–Mn pairs at 5.15 Å, none at 5.31 Å and all at 5.85 Å", "energy_meV_per_magnetic_atom": -2.0}, {"order": "parallel spins", "energy_meV_per_magnetic_atom": 0}]}, "structure": {"cell": {"a": 5.314, "b": 8.83, "c": 15.43, "beta": 102.1}, "sites": [["N", "4e", 0.0532, 0.073, 0.1166], ["H", "4e", -0.0007, 0.1839, 0.1022], ["H", "4e", 0.0898, 0.516, 0.3585], ["H", "4e", 0.1638, 0.6217, 0.5573], ["H", "4e", 0.208, 0.079, 0.1705], ["H", "4e", 0.281, 0.0525, 0.0221], ["H", "4e", 0.3392, 0.656, 0.8777], ["H", "4e", 0.4307, 0.1816, 0.4493], ["H", "4e", 0.3661, 0.7325, 0.7922], ["Mn", "4e", 0.2987, 0.5027, 0.1823], ["C", "4e", 0.0948, 0.5566, 0.9865], ["C", "4e", 0.1151, 0.5043, 0.5386], ["P", "4e", 0.1893, 0.2345, 0.3212], ["O", "4e", 0.0398, 0.608, 0.9087], ["O", "4e", 0.098, 0.7032, 0.2068], ["O", "4e", 0.2549, 0.1019, 0.8009], ["O", "4e", 0.2899, 0.5894, 0.0439], ["O", "4e", 0.254, 0.2191, 0.4272], ["O", "4e", 0.3502, 0.1199, 0.2827], ["O", "4e", 0.4712, 0.6965, 0.8484]], "relaxed_in": "r²SCAN+U+rVV10 (U = 1.7 eV on Mn)", "starting_structure": "a measured one from the Crystallography Open Database"}, "ground_state": {"method": "r²SCAN+U+rVV10", "program": "dft", "energy_above_hull_meV_per_atom": 56}, "notes_on_the_results": {"notes": ["By their coarse meshes of k-points, the list's energies can be several meV off.", "Spins are parallel out to 5.15 Å, and opposed in all of the Mn–Mn pairs at 5.31 Å and in all at 5.85 Å. The spins form (100) layers 2.1 to 3.1 Å apart, two up and two down.", "This is the lowest state found from 13 collinear starts. The list's distances and energies, per Mn, are from rougher runs with fewer k-points, on the structure relaxed from parallel spins. With the full k-points, and relaxed only where that promised a gain, this state lies 2.4 meV per Mn below parallel spins. Relaxing this order promised next to no gain, so its structure is the one to which the parallel start relaxed. The list leaves out further states, from −1.8 up."]}}